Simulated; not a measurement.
{"formula": "Tm2S3", "space_group": "Ia-3", "property": "relaxed structure and ground state", "method": {"name": "LDA", "program": "our DFT code", "in_general": "The crystal is relaxed with density functional theory in our DFT code, a plane-wave PAW code, using LDA, the local density approximation, with spin. DFT starts from a learned potential's guess (PET-MAD or PET-OMat) where that lies near the starting structure, and from the starting structure too where the guess goes far. A few collinear magnetic orders are tried wherever a moment survives, and the relaxation keeps the starting symmetry unless such an order lowers it. All this is at 0 K, for perfectly ordered crystals, without zero-point energy, spin–orbit coupling, a Hubbard U or long-range dispersion forces.", "caveats": ["Tm's empty 4f level may really lie below the conduction band, and narrow the gap.", "Holding 4f in the core can leave false steps in formation energy against La and Lu, which keep it in the valence. We haven't measured them in LDA. A frozen 4f shell overstates the lanthanides' contraction. In our r²SCAN tests against measured cells, insulators' volumes were typically 2% too large with Pr or Nd and 1 to 2% too small with Dy to Tm, against 0.5% too large with Y, La or Lu.", "Its PAW files were made for PBE, and in tests two programs' LDA formation energies typically differed by 0.01 eV per atom, and by 0.02 in oxides.", "Our PAW files hold the 4f electrons of Tm in the core, as those of a trivalent ion, so its 4f moments and levels are left out unless a method treats that shell by name."]}, "notes": ["Tm is calculated as trivalent, with its 4f electrons held in the core, so their moment and levels are left out. Its PAW file is pslibrary's, regenerated by Quantum ESPRESSO 7.5's atomic code with an added f projector that was set by agreement with VASP.", "Holding 4f in the core can leave false steps in formation energy against La and Lu, which keep it in the valence. We haven't measured them in LDA. A frozen 4f shell overstates the lanthanides' contraction. In our r²SCAN tests against measured cells, insulators' volumes were typically 2% too large with Pr or Nd and 1 to 2% too small with Dy to Tm, against 0.5% too large with Y, La or Lu. Tm's empty 4f level may really lie below the conduction band, and narrow the gap."], "structure": {"cell": {"a": 12.243}, "sites": [["Tm", "8a", 0, 0, 0], ["Tm", "24d", 0.2999, 0, 0.25], ["S", "48e", 0.088, 0.1446, 0.6333]], "relaxed_in": "LDA", "starting_structure": "a measured one from the Crystallography Open Database", "before_relaxation": {"space_group": "Ia-3", "cell": {"a": 12.489}, "sites": [["Tm", "8a", 0, 0, 0], ["Tm", "24d", 0.2978, 0, 0.25], ["S", "48e", 0.0891, 0.1438, 0.6334]]}}, "values": {"volume_Å3_per_atom": 22.94, "density_g_per_cm3": 6.28, "formation_energy_eV_per_atom": -2.158, "band_gap_eV": 1.93, "least_direct_gap_eV": 1.93, "magnetic_order_without_4f_moments": "none"}, "measured": ["Measured at an unlisted temperature: a = 12.489 Å (Zhurnal Neorganicheskoi Khimii 35, 869, 1990; COD 1537163). The relaxed volume is 5.8% smaller. In the measured cell, the relaxed fractional coordinates put every atom within 0.03 Å of its measured place."], "notes_on_the_results": {"notes": ["Relaxed Tm₂S₃: space group Ia-3, 40 atoms in the primitive cell, 22.94 Å³ per atom, 6.28 g/cm³", "Neighbours: Tm1 has 6 S at 2.64 Å [TmS₆ octahedron, angles 84 to 96°]. Tm2 has 6 S (2 at 2.64 and 4 at 2.66 Å). S has 4 Tm (2 at 2.64 and 2 at 2.66 Å). The shortest Tm–Tm distance is 3.92 Å.", "Formation energy: −2.158 eV per atom, from hcp Tm (space group P6_3/mmc) and orthorhombic S₈ (space group Fddd).", "Magnetism: no moments survive from a start with parallel spins. Tm's 4f moment is left out, since its 4f electrons are held in the core.", "Band gap (LDA): 1.93 eV, direct, at Γ."]}, "run_times": {"this_calculation": ["The learned potential PET-OMat, first guess at the structure, which DFT may not use (40 atoms): 7 s on 4 vCPUs (Intel Xeon).", "Our DFT code, LDA single point, 2 runs (40 atoms): 16 s (4×4×4 k-mesh) and 30 s (3×3×3 k-mesh, spin-polarised) on 4 vCPUs (AMD EPYC).", "Our DFT code, LDA relaxation (40 atoms, 3×3×3 k-mesh, 4 steps): 16 s on 16 vCPUs (AMD EPYC).", "Our DFT code, LDA single point with band energies (40 atoms, 3×3×3 k-mesh, bands at 8 k-points): 8 s on 16 vCPUs (AMD EPYC).", "Our DFT code, LDA single point with band energies (40 atoms, 3×3×3 k-mesh, bands at 2 k-points): 14 s on 4 vCPUs (AMD EPYC).", "Together these used 11 vCPU-minutes."]}}